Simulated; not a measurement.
{"formula": "CrIrBe4", "space_group": "F-43m", "property": "relaxed structure and formation energy", "method": {"name": "r²SCAN", "program": "dft", "known_error": "On magnetic metals in our tests, it missed measured formation enthalpies by 0.08 eV per atom and volumes by 2% on average. Its competing phases and elements may have used any of our builds. Put on one zero, their energies agreed within 0.13 meV per atom in nine of ten, but about one magnetic run in fifty ended in another state."}, "notes": ["A learned potential took the relaxation's first steps, and DFT finished it. No distortion of lower symmetry was looked for, except any that an order of spins or orbitals brings, so the crystal may be unstable against one.", "The values with spin–orbit coupling rest on a further run, with no atom moved and the spins started along c. All the others leave it out.", "The hull is built from a list of measured and predicted phases of these elements, in the same method. Most of those were relaxed by a learned potential and then loosely by DFT, which in a few left the potential's cell as it was.", "In our tests the cohesive energies of 22 transition metals missed by 0.4 eV per atom on average, and a compound carries its elements' errors in proportion.", "The states at the Fermi level are averaged over about 0.1 eV.", "The formation energy is relative to antiferromagnetic bcc Cr, fcc Ir and hcp Be.", "Our list of phases has no other structure of this formula, so none was compared.", "r²SCAN puts the magnetic metals Cr, Fe and Co too low in energy beside many of their compounds, so one that has been made can seem unstable, most of all where that element is among its competing phases. In our tests, the formation energies of CoSb, Co₂P, Zr₂Co, HfCo₂, FeGe, FeSi and Cr₃Si lay about 0.1 to 0.2 eV per atom above measured ones, but those of Pt's alloys with Cr or Fe (CrPt₃, FePt, FePt₃ and Fe₃Pt) lay about as far below.", "r²SCAN can give a metal moments that are too large, or that the real one lacks, and can choose the wrong order."], "structure": {"cell": {"a": 6.116}, "sites": [["Cr", "4a", 0, 0, 0], ["Ir", "4c", 0.25, 0.25, 0.25], ["Be", "16e", 0.6249, 0.6249, 0.6249]], "relaxed_in": "r²SCAN", "before_relaxation": {"source": "a calculated one from the Alexandria database", "space_group": "F-43m", "cell": {"a": 6.116}, "sites": [["Cr", "4a", 0, 0, 0], ["Ir", "4c", 0.25, 0.25, 0.25], ["Be", "16e", 0.6253, 0.6253, 0.6253]]}}, "values": {"formation_energy_eV_per_atom": -0.468, "energy_above_hull_meV_per_atom": 0, "cohesive_energy_eV_per_atom": 4.77, "band_gap_eV": 0.0, "states_at_fermi_level_per_eV_per_atom": 0.16, "unenhanced_sommerfeld_coefficient_mJ_per_K2_per_mol_of_atoms": 0.38, "density_g_per_cm3": 8.14, "volume_Å3_per_atom": 9.53, "magnetic_order": "ferromagnetic", "kind_of_order_is_decided_in_this_method": true, "net_moment_μB_per_formula_unit": 3.0, "formation_energy_with_spin_orbit_eV_per_atom": -0.464, "band_gap_with_spin_orbit_eV": 0.0, "states_at_fermi_level_with_spin_orbit_per_eV_per_atom": 0.17, "dimensions_of_bonding": 3, "is_polar": false, "nearest_neighbours_Å": {"Be–Be": 2.16, "Cr–Be": 2.54, "Ir–Be": 2.54}, "neighbours": {"Cr": "12 Be at 2.54 Å and 4 Ir at 2.65 Å", "Ir": "12 Be at 2.54 Å and 4 Cr at 2.65 Å", "Be": "6 Be at 2.16 Å, 3 Ir at 2.54 Å and 3 Cr at 2.54 Å [icosahedron]"}, "lowest_mixture_of_other_formulas": [{"formula": "CrBe2", "space_group": "Fd-3m", "share_of_atoms": 0.5, "formation_energy_eV_per_atom": -0.278, "structure_is_from": "our own calculations"}, {"formula": "IrBe2", "space_group": "Cmcm", "share_of_atoms": 0.5, "formation_energy_eV_per_atom": -0.612, "structure_is_from": "OQMD"}], "energy_above_that_mixture_meV_per_atom": -23}, "notes_on_the_results": {"notes": ["The relaxed crystal is itself among the listed phases, one from Alexandria."]}, "run_times": {"relaxation_and_ground_state": ["The learned potential PET-OMat, first guess at the structure, which DFT may not use (6 atoms): 10 s on 4 vCPUs (AMD EPYC).", "r²SCAN single point, 7 runs: from 4 s (6 atoms, 9×9×9 k-mesh, light settings) to 16 s (12 atoms, 512 k-points, spin-polarised, light settings) on 4 vCPUs (Intel Xeon), summing to 58 s.", "r²SCAN single point, 4 runs (spin-polarised): from 7 s (24 atoms, 256 k-points, light settings) to 18 s (24 atoms, 432 k-points) on 16 vCPUs, summing to 52 s.", "r²SCAN relaxation (6 atoms, 9×9×9 k-mesh, spin-polarised, 6 steps): 8 s on 4 vCPUs (Intel Xeon).", "r²SCAN relaxation, 3 runs (spin-polarised): from 12 s (12 atoms, 360 k-points, 5 steps) to 21 s (24 atoms, 196 k-points, 5 steps) on 16 vCPUs (Intel Xeon), summing to 50 s.", "r²SCAN single point with band energies, 2 runs (6 atoms, 12×12×12 k-mesh, spin-polarised): 7 s (bands at 13 k-points) and 24 s (bands at 132 k-points) on 4 vCPUs (Intel Xeon).", "r²SCAN single point with density of states (6 atoms, 7×7×7 k-mesh, 14×14×14 k-mesh for the density of states, spin-polarised): 16 s on 4 vCPUs (Intel Xeon).", "r²SCAN+SOC single point with density of states (6 atoms, 7×7×7 k-mesh, 14×14×14 k-mesh for the density of states): 13 s on 16 vCPUs (Intel Xeon).", "Together these used 39 vCPU-minutes."]}}